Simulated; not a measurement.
{"formula": "HoYCr2O8", "space_group": "F222", "property": "magnetic ground state among collinear orders", "method": {"name": "r²SCAN+U (U = 1 eV on Cr)", "program": "our DFT code", "known_error": "On oxides and halides with a U in our tests, it told rightly whether a magnet has a net moment or is an antiferromagnet in 158 of 184, missed measured ordered moments by 0.3 μB on average, and gave an order to 10 of 11 that really have none. Its competing phases and elements may have used any of our builds. Put on one zero, their energies agreed within 0.13 meV per atom in nine of ten, but about one magnetic run in fifty ended in another state."}, "notes": ["The moments are spins alone, and a site's is that within a sphere whose radius is about 0.4 of its atom's shortest bond.", "A label such as Cr1 counts that element's sites, in the structure's order.", "Ho is calculated as trivalent, with its 4f electrons held in the core, so their moment and levels are left out. Its PAW file is pslibrary's, regenerated with an added f projector that was set by agreement with VASP.", "With a U, an order of the d orbitals can distort a crystal far more than it really does."], "caution": "Some of these results are doubtful; see the notes after them.", "structure": {"cell": {"a": 6.228, "b": 10.021, "c": 10.044}, "sites": [["Ho", "4a", 0, 0, 0], ["Y", "4d", 0.25, 0.25, 0.75], ["Cr", "4b", 0, 0, 0.5], ["Cr", "4c", 0.25, 0.25, 0.25], ["O", "16k", 0.0765, 0.1603, 0.1558], ["O", "16k", 0.1752, 0.0939, 0.5886]], "relaxed_in": "r²SCAN+U (U = 1 eV on Cr)", "starting_structure": "a calculated one from the Alexandria database"}, "values": {"magnetic_order_without_4f_moments": "ferromagnetic", "kind_of_order_is_decided_in_this_method": true, "net_moment_without_4f_moments_μB_per_formula_unit": 2.0, "magnetisation_without_4f_moments_T": 0.15, "site_moments_without_4f_moments_μB": {"Cr1": 0.8, "Cr2": 0.8}, "list_of_orders": [{"order": "parallel spins", "energy_meV_per_magnetic_atom": 0}, {"order": "spins opposed in 1/4 of the Cr1–Cr2 pairs at 3.87 Å and half of the Cr1–Cr1 pairs at 5.90 Å", "energy_meV_per_magnetic_atom": 4.8}, {"order": "spins opposed in half of the Cr1–Cr2 pairs at 3.87 Å and half of the Cr1–Cr1 pairs at 5.90 Å", "energy_meV_per_magnetic_atom": 8.2}, {"order": "spins opposed in all of the Cr1–Cr2 pairs at 3.87 Å and none of the Cr1–Cr1 pairs at 5.90 Å", "energy_meV_per_magnetic_atom": 15.3}]}, "ground_state": {"method": "r²SCAN+U", "program": "our DFT code", "energy_above_hull_meV_per_atom": 1}, "notes_on_the_results": {"notes": ["By their coarse meshes of k-points, the list's energies can be several meV off.", "The crystal's structure is within 0.1 Å of space group I-4m2.", "The crystal's relaxation began in space group I-4m2 with 12 atoms in the primitive cell, and didn't keep that symmetry.", "This is the lowest state found from 13 collinear starts. The list's distances and energies, per Cr, are from rougher runs with fewer k-points, on the structure relaxed from parallel spins. With the two compared states relaxed and with the full k-points, the best other state lies 4.8 meV per Cr higher. The list leaves out further states, from +8.9 up.", "The electrons with a U may settle in several states, and this is the lowest that a search found in this cell. The orbitals with a U have less symmetry than the starting structure, and the atoms were free to follow. A run that starts from free atoms' orbitals, with high parallel spins, ends instead in a metal. That lies 4 meV per atom above the lowest state that a search of the orbitals finds, with both on a starting guess that a learned potential had relaxed and DFT hadn't.", "In our tests on oxides of tetravalent or pentavalent Cr, so narrow a gap in r²SCAN with a U was typically a quarter of HSE06's. So it may be several times too narrow, though the only one that we could set against measurement was too wide."]}}